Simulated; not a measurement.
{"material": "monolayer InSe on Pt(110)", "family": "contacts to monolayer semiconductors", "design": {"channel": "InSe", "contact": "Pt", "face": "(110)"}, "system": "monolayer InSe on Pt(110)", "channel": "InSe", "contact": "Pt", "contact_structure": "fcc", "contact_face": "(110)", "method": "One unstrained sheet on a slab of the contact, relaxed in r²SCAN+rVV10 by our DFT code, with 0.1 eV of Gaussian smearing, from a structure that the learned potential PET-MAD had chosen and relaxed. The Fermi level and the electrostatic potential are from r²SCAN+rVV10 single points in our DFT code. The work of separation is from r²SCAN+rVV10 single points on the whole and its two parts, in our DFT code. The free sheet's HSE06 band edges, from our DFT code, with corrections for spin–orbit coupling and the k-mesh from r²SCAN+rVV10 in VASP 6.6.1 (our patched build), are placed by the electrostatic potential at the sheet's innermost atoms. The values are the cells' weighted mean. The sheet can shift the work function even of this contact's underside, so that is taken from a single point on each bare slab, with the contact's atoms left in place, in r²SCAN+rVV10 in our DFT code. The change in the vacuum level is counted from that bare underside too, so it includes any change that the sheet makes by moving the contact's top atoms.", "check_against_measurements": {"summary": "Against published spectra of 18 monolayers on clean conductors (such as those of Bruix et al.), hole barriers were 0.20 eV off (root mean square, and 0.64 at worst), and the change from one channel to another 0.13 eV off, while three monolayer transistors' electron barriers (Xing et al. and Liu et al.) were 0.16 to 0.63 eV under the calculated ones. The change from one contact to another is much less sure: in those spectra it was 0.23 eV off, no better than predicting no change (0.20), and in devices, mostly of thicker flakes that were calculated as one sheet, it was 0.34 eV off against 0.42, a gain that rests on one laboratory's series, with only 5 of 14 large calculated changes measured at half their size or more. One more measured contact gave no result, as its relaxation didn't settle. A later comparison, with one spectrum each of MoSSe, WSSe, PtTe₂, phosphorene, arsenene and PbI₂ (such as that of Sakano et al.), was worse: their hole barriers were 0.38 eV off (0.73 for phosphorene), and a change of channel 0.41 eV, against 0.73 for predicting none. Beyond those, only the dichalcogenides of Mo and W, PtSe₂, InSe and GaSe were compared. The other properties, the metallic compounds and most of the other contacts weren't.", "properties": {"electron barrier": {"bar": "missed, with an error of 0.23 eV in a change of contact in spectra, against 0.20 for predicting no change, though it met the bar in devices and, over all the spectra, for a change of channel", "least_change_taken_as_resolved": "0.45 eV"}, "hole barrier": {"bar": "missed, with an error of 0.23 eV in a change of contact in spectra, against 0.20 for predicting no change, though it met the bar in devices and, over all the spectra, for a change of channel", "least_change_taken_as_resolved": "0.45 eV"}}, "failed": {"a barrier's change between two contacts, against spectra": "an error in a change of 0.23 eV, against a bar of 0.40 and 0.20 for predicting no change, though it beat that against devices"}}, "limits": "This is an ideal, clean and static contact to an undoped sheet, unlike a metal that is evaporated straight onto one. The free sheet's edges are moved rigidly, which leaves out the contact's screening of the gap and the mixing of their states. Barriers read from transistors can be far lower. Only pure Fe, Co and Ni have spin, and no charge density wave is looked for, though a contact's free top layer can relax into one. A thin slab's work function and the change in its vacuum level swing with its thickness, and the sheet can settle differently on each slab. Here the two slabs' changes are 0.15 eV apart (2.8% of the work function).", "caution": "Some of these results are doubtful; see the notes after them.", "definitions": "The electron barrier is the sheet's conduction edge less the Fermi level, and the hole barrier the Fermi level less its valence edge. The spacing is between the two facing planes of atoms. The work of separation parts the two without letting either relax.", "free_sheet": {"structure": "GaSe type", "lattice_A": [4.007, 4.007], "ionisation_energy_eV": 6.473, "electron_affinity_eV": 4.061}, "values": {"electron_barrier_eV": 0.605, "hole_barrier_eV": 1.807, "work_function_of_slab_underside_eV": 5.36, "vacuum_level_change_on_adding_sheet_eV": -0.653, "rigid_work_of_separation_J_per_m2": 1.279, "spacing_between_outer_planes_A": 2.218}, "cells": [{"contact_thickness": "6 planes", "contact_strains": [0.021, 0.0003], "area_A2": 55.62, "weight": 0.5, "values": {"electron_barrier_eV": 0.594, "hole_barrier_eV": 1.818, "work_function_of_slab_underside_eV": 5.422, "vacuum_level_change_on_adding_sheet_eV": -0.728, "rigid_work_of_separation_J_per_m2": 1.377, "spacing_between_outer_planes_A": 2.19}, "largest_force_eV_per_A": 0.03, "structure_from_learned_potential": {"cell_A": [[4.007, 0.0, 0.0], [0.0, 13.881, 0.0], [0.0, 0.0, 28.475]], "symbols": ["In", "In", "Se", "Se", "In", "In", "Se", "Se", "In", "In", "Se", "Se", "In", "In", "Se", "Se", "Pt", "Pt", "Pt", "Pt", "Pt", "Pt", "Pt", "Pt", "Pt", "Pt", "Pt", "Pt", "Pt", "Pt", "Pt", "Pt", "Pt", "Pt", "Pt", "Pt", "Pt", "Pt", "Pt", "Pt", "Pt", "Pt", "Pt", "Pt", "Pt", "Pt"], "positions_A": [[3.054, 8.838, 20.156], [3.04, 8.829, 17.349], [3.107, 11.134, 21.475], [3.195, 11.122, 16.031], [5.113, 12.265, 20.168], [5.169, 12.25, 17.366], [5.031, 14.638, 21.326], [4.985, 14.473, 15.95], [3.022, 15.751, 19.993], [3.021, 15.76, 17.16], [3.098, 18.083, 21.241], [3.243, 18.08, 15.8], [5.105, 19.261, 19.976], [5.214, 19.242, 17.148], [5.059, 21.509, 21.384], [5.013, 21.64, 15.964], [0.055, 0.075, 13.729], [-0.039, 2.828, 13.756], [-0.041, 5.538, 13.748], [0.065, 8.283, 13.739], [-0.026, 11.118, 13.713], [2.015, 12.518, 12.461], [2.01, 1.424, 12.443], [1.982, 4.175, 12.416], [2.012, 6.928, 12.439], [2.017, 9.712, 12.459], [0.0, 11.105, 11.066], [0.0, 0.0, 11.066], [0.0, 2.776, 11.066], [0.0, 5.552, 11.066], [0.0, 8.329, 11.066], [2.004, 9.717, 9.645], [2.004, 12.493, 9.645], [2.004, 1.388, 9.645], [2.004, 4.164, 9.645], [2.004, 6.941, 9.645], [0.0, 8.329, 8.148], [0.0, 11.105, 8.148], [0.0, 0.0, 8.148], [0.0, 2.776, 8.148], [0.0, 5.552, 8.148], [2.004, 6.941, 7.0], [2.004, 9.717, 7.0], [2.004, 12.493, 7.0], [2.004, 1.388, 7.0], [2.004, 4.164, 7.0]]}, "structure_after_dft": {"cell_A": [[4.007, 0.0, 0.0], [0.0, 13.881, 0.0], [0.0, 0.0, 28.475]], "symbols": ["In", "In", "Se", "Se", "In", "In", "Se", "Se", "In", "In", "Se", "Se", "In", "In", "Se", "Se", "Pt", "Pt", "Pt", "Pt", "Pt", "Pt", "Pt", "Pt", "Pt", "Pt", "Pt", "Pt", "Pt", "Pt", "Pt", "Pt", "Pt", "Pt", "Pt", "Pt", "Pt", "Pt", "Pt", "Pt", "Pt", "Pt", "Pt", "Pt", "Pt", "Pt"], "positions_A": [[3.053, 8.777, 20.078], [2.988, 8.878, 17.29], [3.118, 11.064, 21.399], [3.214, 11.176, 16.003], [5.127, 12.231, 20.136], [5.175, 12.344, 17.341], [5.064, 14.554, 21.376], [4.876, 14.548, 15.918], [3.056, 15.66, 20.041], [2.923, 15.812, 17.213], [3.116, 18.019, 21.243], [3.314, 18.092, 15.742], [5.122, 19.159, 19.95], [5.273, 19.246, 17.127], [5.061, 21.451, 21.291], [4.959, 21.654, 15.932], [0.032, 0.061, 13.702], [-0.034, 2.827, 13.725], [-0.034, 5.549, 13.704], [0.041, 8.297, 13.715], [-0.031, 11.114, 13.697], [2.008, 12.515, 12.456], [2.001, 1.417, 12.444], [1.981, 4.174, 12.417], [2.005, 6.939, 12.438], [2.007, 9.719, 12.454], [0.0, 11.105, 11.025], [0.0, 0.0, 11.025], [0.0, 2.776, 11.025], [0.0, 5.552, 11.025], [0.0, 8.329, 11.025], [2.004, 9.717, 9.688], [2.004, 12.493, 9.688], [2.004, 1.388, 9.688], [2.004, 4.164, 9.688], [2.004, 6.941, 9.688], [0.0, 8.329, 8.176], [0.0, 11.105, 8.176], [0.0, 0.0, 8.176], [0.0, 2.776, 8.176], [0.0, 5.552, 8.176], [2.004, 6.941, 7.055], [2.004, 9.717, 7.055], [2.004, 12.493, 7.055], [2.004, 1.388, 7.055], [2.004, 4.164, 7.055]]}}, {"contact_thickness": "7 planes", "contact_strains": [0.021, 0.0003], "area_A2": 55.62, "weight": 0.5, "values": {"electron_barrier_eV": 0.616, "hole_barrier_eV": 1.796, "work_function_of_slab_underside_eV": 5.299, "vacuum_level_change_on_adding_sheet_eV": -0.578, "rigid_work_of_separation_J_per_m2": 1.18, "spacing_between_outer_planes_A": 2.245}, "largest_force_eV_per_A": 0.012, "structure_from_learned_potential": {"cell_A": [[4.007, 0.0, 0.0], [0.0, 13.881, 0.0], [0.0, 0.0, 29.844]], "symbols": ["In", "In", "Se", "Se", "In", "In", "Se", "Se", "In", "In", "Se", "Se", "In", "In", "Se", "Se", "Pt", "Pt", "Pt", "Pt", "Pt", "Pt", "Pt", "Pt", "Pt", "Pt", "Pt", "Pt", "Pt", "Pt", "Pt", "Pt", "Pt", "Pt", "Pt", "Pt", "Pt", "Pt", "Pt", "Pt", "Pt", "Pt", "Pt", "Pt", "Pt", "Pt", "Pt", "Pt", "Pt", "Pt", "Pt"], "positions_A": [[3.06, 8.841, 21.523], [3.047, 8.834, 18.718], [3.107, 11.136, 22.844], [3.179, 11.129, 17.404], [5.113, 12.271, 21.538], [5.154, 12.257, 18.736], [5.041, 14.642, 22.704], [4.998, 14.484, 17.326], [3.032, 15.754, 21.371], [3.032, 15.759, 18.546], [3.1, 18.088, 22.613], [3.221, 18.072, 17.18], [5.106, 19.262, 21.343], [5.195, 19.242, 18.516], [5.066, 21.511, 22.749], [5.024, 21.642, 17.339], [0.033, 0.065, 15.089], [-0.015, 2.823, 15.105], [-0.017, 5.547, 15.1], [0.042, 8.296, 15.096], [-0.0, 11.12, 15.074], [2.021, 12.522, 13.882], [2.007, 1.428, 13.864], [1.991, 4.179, 13.832], [2.01, 6.931, 13.861], [2.021, 9.713, 13.882], [0.0, 11.105, 12.413], [0.0, 0.0, 12.413], [0.0, 2.776, 12.413], [0.0, 5.552, 12.413], [0.0, 8.329, 12.413], [2.004, 9.717, 11.024], [2.004, 12.493, 11.024], [2.004, 1.388, 11.024], [2.004, 4.164, 11.024], [2.004, 6.941, 11.024], [0.0, 8.329, 9.667], [0.0, 11.105, 9.667], [0.0, 0.0, 9.667], [0.0, 2.776, 9.667], [0.0, 5.552, 9.667], [2.004, 6.941, 8.126], [2.004, 9.717, 8.126], [2.004, 12.493, 8.126], [2.004, 1.388, 8.126], [2.004, 4.164, 8.126], [0.0, 5.552, 7.0], [0.0, 8.329, 7.0], [0.0, 11.105, 7.0], [0.0, 0.0, 7.0], [0.0, 2.776, 7.0]]}, "structure_after_dft": {"cell_A": [[4.007, 0.0, 0.0], [0.0, 13.881, 0.0], [0.0, 0.0, 29.844]], "symbols": ["In", "In", "Se", "Se", "In", "In", "Se", "Se", "In", "In", "Se", "Se", "In", "In", "Se", "Se", "Pt", "Pt", "Pt", "Pt", "Pt", "Pt", "Pt", "Pt", "Pt", "Pt", "Pt", "Pt", "Pt", "Pt", "Pt", "Pt", "Pt", "Pt", "Pt", "Pt", "Pt", "Pt", "Pt", "Pt", "Pt", "Pt", "Pt", "Pt", "Pt", "Pt", "Pt", "Pt", "Pt", "Pt", "Pt"], "positions_A": [[3.064, 8.82, 21.488], [3.008, 8.842, 18.698], [3.121, 11.111, 22.806], [3.208, 11.14, 17.399], [5.129, 12.268, 21.53], [5.178, 12.292, 18.738], [5.055, 14.612, 22.737], [4.936, 14.506, 17.317], [3.046, 15.726, 21.412], [2.977, 15.766, 18.593], [3.118, 18.071, 22.625], [3.251, 18.057, 17.149], [5.125, 19.225, 21.341], [5.213, 19.223, 18.52], [5.07, 21.496, 22.708], [4.983, 21.629, 17.327], [0.036, 0.05, 15.056], [-0.032, 2.813, 15.051], [-0.025, 5.546, 15.043], [0.044, 8.297, 15.064], [-0.031, 11.112, 15.049], [2.009, 12.509, 13.846], [2.002, 1.408, 13.829], [1.984, 4.172, 13.808], [2.007, 6.936, 13.828], [2.009, 9.714, 13.846], [0.0, 11.105, 12.386], [0.0, 0.0, 12.386], [0.0, 2.776, 12.386], [0.0, 5.552, 12.386], [0.0, 8.329, 12.386], [2.004, 9.717, 11.011], [2.004, 12.493, 11.011], [2.004, 1.388, 11.011], [2.004, 4.164, 11.011], [2.004, 6.941, 11.011], [0.0, 8.329, 9.682], [0.0, 11.105, 9.682], [0.0, 0.0, 9.682], [0.0, 2.776, 9.682], [0.0, 5.552, 9.682], [2.004, 6.941, 8.155], [2.004, 9.717, 8.155], [2.004, 12.493, 8.155], [2.004, 1.388, 8.155], [2.004, 4.164, 8.155], [0.0, 5.552, 7.038], [0.0, 8.329, 7.038], [0.0, 11.105, 7.038], [0.0, 0.0, 7.038], [0.0, 2.776, 7.038]]}}], "notes_on_the_results": {"notes": ["the sheet is chemically bound, by over 1 J/m², so mixed states may lie in its gap, and the barriers only say where the free sheet's edges would lie"]}, "run_times": ["starting structure from the learned potential PET-MAD, 2 runs (46 to 51 atoms): 36 to 47 s each on 16 vCPUs (AMD EPYC, Intel Xeon).", "r²SCAN+rVV10 relaxation in our DFT code, 2 runs (46 to 51 atoms): 301 to 378 s each on 16 vCPUs (AMD EPYC).", "r²SCAN+rVV10 single point in our DFT code, 2 runs (46 to 51 atoms): 117 to 153 s each on 16 vCPUs (AMD EPYC).", "r²SCAN+rVV10 single points on the whole and its two parts in our DFT code, 2 runs (46 to 51 atoms): 176 to 250 s each on 16 vCPUs (AMD EPYC).", "single point in r²SCAN+rVV10, in our DFT code, 2 runs (30 to 35 atoms): 266 to 345 s each on 8 vCPUs (Intel Xeon)."]}